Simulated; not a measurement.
{"series": "Ions by the loss of SiH3 from SiHₙ(SiH3)2, in the gas", "what_changes": "the number of H ligands, n", "about": "These values are gathered from the members' own records, and the series may have further members that aren't given here. A pair of members is compared in the methods that have both. The methods disagree on it if two put it in opposite orders, each by more than any stated margin, and it's otherwise too close to tell if one is within that margin. Signs are counted likewise. A percentage is null where the mean size is within the margin. Agreement between methods doesn't show that they're right.", "quantities": [{"quantity": "the threshold at 0 K of dissociative attachment, with the electron on what is lost, in eV", "methods_and_checks": ["A threshold is the least energy that an electron has to bring for the parts at rest, with no barrier or resonance calculated, and a negative one means that the step gives out energy. Single points in PySCF, in a triple-zeta basis with diffuse functions (quadruple zeta for CCSD(T)), on ωB97X-D3(BJ) structures, with a shared spin–orbit shift and, unless the value is vertical, zero-point energy. A member may never have been made. Each ion has the lowest form that any start reached. Other isomers weren't searched for, and may lie lower. Thresholds of attachment aren't checked against measurements."], "members": [{"member": "e⁻ + Si(SiH3)2 → Si(SiH3) + SiH3⁻", "ωB97M-V": 1.29, "PBE0-D3(BJ)": 1.34, "r²SCAN-D4": 1.27, "B2GP-PLYP-D3(BJ)": 1.4, "CCSD(T)": 1.28}, {"member": "e⁻ + SiH(SiH3)2 → SiH3SiH + SiH3⁻", "ωB97M-V": 1.01, "PBE0-D3(BJ)": 1.42, "r²SCAN-D4": 1.49, "B2GP-PLYP-D3(BJ)": 1.38, "CCSD(T)": 1.16}, {"member": "e⁻ + Si3H8 → Si2H5 + SiH3⁻", "ωB97M-V": 1.78, "PBE0-D3(BJ)": 1.8, "r²SCAN-D4": 1.69, "B2GP-PLYP-D3(BJ)": 1.91, "CCSD(T)": 1.82}], "agreement": {"margin": 0.05, "all methods": {"on_each_member's_sign": {"agree": 3, "disagree": 0}, "on_each_pair's_order": {"agree": 2, "disagree": 1}}, "PBE0-D3(BJ) against ωB97M-V": {"on_each_member's_sign": {"agree": 3, "disagree": 0}, "on_each_pair's_order": {"agree": 2, "disagree": 1}, "mean_difference": 0.16, "mean_absolute_difference_as_percent_of_the_mean_size": 11.8, "mean_absolute_difference_in_changes_between_members_as_percent_of_their_mean_size": 50.6}, "r²SCAN-D4 against ωB97M-V": {"on_each_member's_sign": {"agree": 3, "disagree": 0}, "on_each_pair's_order": {"agree": 2, "disagree": 1}, "mean_difference": 0.123, "mean_absolute_difference_as_percent_of_the_mean_size": 14.5, "mean_absolute_difference_in_changes_between_members_as_percent_of_their_mean_size": 74.0}, "B2GP-PLYP-D3(BJ) against ωB97M-V": {"on_each_member's_sign": {"agree": 3, "disagree": 0}, "on_each_pair's_order": {"agree": 2, "disagree": 0, "too_close_to_tell": 1}, "mean_difference": 0.203, "mean_absolute_difference_as_percent_of_the_mean_size": 15.0, "mean_absolute_difference_in_changes_between_members_as_percent_of_their_mean_size": 33.8}, "CCSD(T) against ωB97M-V": {"on_each_member's_sign": {"agree": 3, "disagree": 0}, "on_each_pair's_order": {"agree": 3, "disagree": 0}, "mean_difference": 0.06, "mean_absolute_difference_as_percent_of_the_mean_size": 4.9, "mean_absolute_difference_in_changes_between_members_as_percent_of_their_mean_size": 20.8}}}, {"quantity": "the threshold at 0 K of dissociative ionisation, in eV", "methods_and_checks": ["A threshold is the least energy that an electron has to bring for the parts at rest, with no barrier or resonance calculated, and a negative one means that the step gives out energy. Single points in PySCF, in a triple-zeta basis with diffuse functions (quadruple zeta for CCSD(T)), on ωB97X-D3(BJ) structures, with a shared spin–orbit shift and, unless the value is vertical, zero-point energy. A member may never have been made. Each ion has the lowest form that any start reached. Other isomers weren't searched for, and may lie lower. The check that follows covers only the members that are marked as within it. On 16 measured thresholds of dissociative ionisation (of halomethanes, three hydrides and three carbonyls), ωB97M-V is off by a mean of 0.25 eV (2.1%), which passes the limit of 3% that was set beforehand, as do its trends."], "members": [{"member": "e⁻ + Si(SiH3)2 → Si(SiH3)⁺ + SiH3 + 2 e⁻", "ωB97M-V": 10.22, "PBE0-D3(BJ)": 10.42, "r²SCAN-D4": 10.42, "B2GP-PLYP-D3(BJ)": 10.25, "CCSD(T)": 10.31}, {"member": "e⁻ + SiH(SiH3)2 → SiH3SiH⁺ + SiH3 + 2 e⁻", "ωB97M-V": 10.7, "PBE0-D3(BJ)": 10.88, "r²SCAN-D4": 10.86, "B2GP-PLYP-D3(BJ)": 10.74, "CCSD(T)": 10.84}, {"member": "e⁻ + Si3H8 → Si2H5⁺ + SiH3 + 2 e⁻", "ωB97M-V": 10.73, "PBE0-D3(BJ)": 10.85, "r²SCAN-D4": 10.81, "B2GP-PLYP-D3(BJ)": 10.71, "CCSD(T)": 10.82}], "agreement": {"margin": 0.05, "all methods": {"on_each_member's_sign": {"agree": 3, "disagree": 0}, "on_each_pair's_order": {"agree": 2, "disagree": 0, "too_close_to_tell": 1}}, "PBE0-D3(BJ) against ωB97M-V": {"on_each_member's_sign": {"agree": 3, "disagree": 0}, "on_each_pair's_order": {"agree": 2, "disagree": 0, "too_close_to_tell": 1}, "mean_difference": 0.167, "mean_absolute_difference_as_percent_of_the_mean_size": 1.6, "mean_absolute_difference_in_changes_between_members_as_percent_of_their_mean_size": 15.7}, "r²SCAN-D4 against ωB97M-V": {"on_each_member's_sign": {"agree": 3, "disagree": 0}, "on_each_pair's_order": {"agree": 2, "disagree": 0, "too_close_to_tell": 1}, "mean_difference": 0.147, "mean_absolute_difference_as_percent_of_the_mean_size": 1.4, "mean_absolute_difference_in_changes_between_members_as_percent_of_their_mean_size": 23.5}, "B2GP-PLYP-D3(BJ) against ωB97M-V": {"on_each_member's_sign": {"agree": 3, "disagree": 0}, "on_each_pair's_order": {"agree": 2, "disagree": 0, "too_close_to_tell": 1}, "mean_difference": 0.0167, "mean_absolute_difference_as_percent_of_the_mean_size": 0.3, "mean_absolute_difference_in_changes_between_members_as_percent_of_their_mean_size": 11.8}, "CCSD(T) against ωB97M-V": {"on_each_member's_sign": {"agree": 3, "disagree": 0}, "on_each_pair's_order": {"agree": 2, "disagree": 0, "too_close_to_tell": 1}, "mean_difference": 0.107, "mean_absolute_difference_as_percent_of_the_mean_size": 1.0, "mean_absolute_difference_in_changes_between_members_as_percent_of_their_mean_size": 9.8}}}, {"quantity": "the threshold at 0 K of dissociative attachment, with the electron on what remains, in eV", "methods_and_checks": ["A threshold is the least energy that an electron has to bring for the parts at rest, with no barrier or resonance calculated, and a negative one means that the step gives out energy. Single points in PySCF, in a triple-zeta basis with diffuse functions (quadruple zeta for CCSD(T)), on ωB97X-D3(BJ) structures, with a shared spin–orbit shift and, unless the value is vertical, zero-point energy. A member may never have been made. Each ion has the lowest form that any start reached. Other isomers weren't searched for, and may lie lower. Thresholds of attachment aren't checked against measurements."], "members": [{"member": "e⁻ + Si(SiH3)2 → Si(SiH3)⁻ + SiH3", "ωB97M-V": 1.09, "PBE0-D3(BJ)": 0.81, "r²SCAN-D4": 0.59, "B2GP-PLYP-D3(BJ)": 0.98, "CCSD(T)": 0.91}, {"member": "e⁻ + SiH(SiH3)2 → SiH3SiH⁻ + SiH3", "ωB97M-V": 0.93, "PBE0-D3(BJ)": 0.97, "r²SCAN-D4": 0.86, "B2GP-PLYP-D3(BJ)": 1.05, "CCSD(T)": 0.93}, {"member": "e⁻ + Si3H8 → Si2H5⁻ + SiH3", "ωB97M-V": 1.35, "PBE0-D3(BJ)": 1.37, "r²SCAN-D4": 1.25, "B2GP-PLYP-D3(BJ)": 1.48, "CCSD(T)": 1.38}], "agreement": {"margin": 0.05, "all methods": {"on_each_member's_sign": {"agree": 3, "disagree": 0}, "on_each_pair's_order": {"agree": 2, "disagree": 1}}, "PBE0-D3(BJ) against ωB97M-V": {"on_each_member's_sign": {"agree": 3, "disagree": 0}, "on_each_pair's_order": {"agree": 2, "disagree": 1}, "mean_difference": -0.0733, "mean_absolute_difference_as_percent_of_the_mean_size": 10.1, "mean_absolute_difference_in_changes_between_members_as_percent_of_their_mean_size": 76.2}, "r²SCAN-D4 against ωB97M-V": {"on_each_member's_sign": {"agree": 3, "disagree": 0}, "on_each_pair's_order": {"agree": 2, "disagree": 1}, "mean_difference": -0.223, "mean_absolute_difference_as_percent_of_the_mean_size": 19.9, "mean_absolute_difference_in_changes_between_members_as_percent_of_their_mean_size": 102.4}, "B2GP-PLYP-D3(BJ) against ωB97M-V": {"on_each_member's_sign": {"agree": 3, "disagree": 0}, "on_each_pair's_order": {"agree": 2, "disagree": 1}, "mean_difference": 0.0467, "mean_absolute_difference_as_percent_of_the_mean_size": 10.7, "mean_absolute_difference_in_changes_between_members_as_percent_of_their_mean_size": 57.1}, "CCSD(T) against ωB97M-V": {"on_each_member's_sign": {"agree": 3, "disagree": 0}, "on_each_pair's_order": {"agree": 2, "disagree": 0, "too_close_to_tell": 1}, "mean_difference": -0.05, "mean_absolute_difference_as_percent_of_the_mean_size": 6.2, "mean_absolute_difference_in_changes_between_members_as_percent_of_their_mean_size": 50.0}}}]}